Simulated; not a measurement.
{"formula": "Ba2Bi2O7", "space_group": "Imma", "property": "point defect", "of": {"defect": "Ba vacancy", "site": ["Ba", "4c", 0.25, 0.25, 0.25]}, "method": {"name": "r²SCAN supercell at one k-point, searched from several starting structures in PBEsol, corrected for its size, and set against HSE06's band edges", "program": "VASP 6.6.1, with our DFT code for the band edges and the permittivity, and pydefect 0.10.1 for the correction"}, "notes": ["At a charge of 0 or above, the vacancy's holes can bond the anions around it in many ways. So further starting structures brought those anions together, or moved one towards the empty site. The most promising new structures, if any, were also relaxed in r²SCAN, and count where it finds them clearly lower. A still lower one isn't ruled out.", "Each charge's spin was chosen at a k-point that splits degenerate levels, and in PBEsol unless another came close there, so a higher one may be the true one. Only the nearest neighbours are listed, so longer bonds may be left out."], "caution": "Some of these results are doubtful; see the notes after them.", "structure": {"cell": {"a": 8.011, "b": 11.038, "c": 8.175}, "sites": [["Ba", "4a", 0, 0, 0], ["Ba", "4c", 0.25, 0.25, 0.25], ["Bi", "4b", 0, 0, 0.5], ["Bi", "4d", 0.25, 0.25, 0.75], ["O", "4e", 0, 0.25, 0.8512], ["O", "8h", 0, 0.0915, 0.2851], ["O", "16j", 0.204, 0.1192, 0.5673]], "relaxed_in": "r²SCAN", "starting_structure": "a guess, made by putting other elements into another crystal's structure, and relaxing or resizing it with learned potentials"}, "values": {"host_band_gap_eV": 1.43, "stable_charges": null, "transition_levels": [{"charges": "+2/+1", "above_valence_band_eV": 1.16, "below_conduction_band_eV": 0.28}, {"charges": "+1/0", "above_valence_band_eV": null, "below_conduction_band_eV": null}, {"charges": "0/-2", "above_valence_band_eV": null, "below_conduction_band_eV": null}], "formation_energy_with_fermi_level_at_valence_band_top_eV": {"+2": 0.11, "+1": 1.27, "0": null, "-2": 5.25}, "formation_energy_with_fermi_level_in_mid_gap_eV": 1.55, "growth_for_these_energies": {"chemical_potentials_from_elements_at_0_K_eV": {"Ba": -6.44}, "in_equilibrium_with": ["solid BaBiO₃ from the Materials Project", "solid Bi₄O₇ from the Materials Project"]}, "opposite_growth": {"chemical_potentials_from_elements_at_0_K_eV": {"Ba": -5.88}, "in_equilibrium_with": ["solid BaBiO₃ from the Materials Project", "solid Ba₄Bi₂O₉ (structure by analogy)"], "adds_to_formation_energy_eV": 0.56}, "unpaired_electrons": {"+2": 2, "+1": 1, "-2": 0}}, "ground_state": {"method": "r²SCAN", "program": "our DFT code", "energy_above_hull_meV_per_atom": 0, "magnetic_order": "none"}, "notes_on_the_results": {"notes": ["Charges from +2 to −2 were calculated, in a supercell of 88 atoms whose images lie 11.4 Å apart. There, at one mean-value k-point, away from Γ, VASP relaxed 35 defect structures with PBEsol, and then, with r²SCAN, the best at each charge that the defect held. A relaxation stops, often at its first step in the second functional, once it is predicted to gain under 4 meV more in the first or 8 meV in the second, and that gain is counted. One that runs out of steps may have up to 50 meV left. The size correction (after Kumagai and Oba) uses a static permittivity of 16.5 to 19.4 by axis. Of two sites it is on the one that is lowest at a charge of −2, by 0.27 eV in PBEsol. Its other charges were started only there, and on another site its levels may differ.", "Aligned by the mean electrostatic potential, HSE06's valence-band top lies 0.79 eV below r²SCAN's, and its conduction-band bottom 0.14 eV above r²SCAN's, whose gap is 0.50 eV with the supercell's settings. These values leave out spin–orbit coupling, which widens the ground state's gap by 0.03 eV. Unless it is said below, a deep level stays put while those edges move, so its depth changes by that edge's shift.", "The level (0/−2) isn't given: a further electron may well be held like the one before it, but this method can't show how deeply. The charge of +1 may not be stable at all, since the state at a charge of −1 may lie lower. The charge of −2 may not be stable at all, since the state at a charge of 0 may lie lower.", "At a charge of −2, its 8 nearest O (at first 2.67 to 2.99 Å away) move about 0.2 Å outwards. At a charge of +1, with one unpaired electron and 83% of the atoms' spin on two O, one O atom nearby moves 1.9 Å towards the site, and then has 1 O at 1.31 Å. At a charge of +2, with two unpaired electrons and 92% of the atoms' spin on two O, one O atom nearby moves 1.7 Å towards the site, and then has 1 O at 1.23 Å, while one other O atom moves 1.7 Å towards the site.", "At a charge of 0 it or the atoms near it can rearrange, but the best such structure that was found misses being stable by 0.30 eV where it comes nearest: one O atom nearby moves 2.0 Å, and then has 1 O at 1.40 Å.", "By these energies the crystal can't form from O₂ at 1000 K and 1 bar (−1.10 eV for O), so the growth that needs the least of that gas is taken, whether or not it is the best.", "At a charge of +1 the defect can capture a hole from the valence-band top, which frees 1.16 eV. Its luminescence isn't settled, since the run at a charge of +2 with the atoms held didn't finish.", "These further numbers aren't settled. By r²SCAN's own states, at +2, +1, 0 and −2, (+1/−2) lies 0.11 eV below the conduction-band bottom, and (+1/0) lies 0.19 eV inside the conduction band. With a calculated band mass of 1.6 free-electron masses, a hydrogen-like model would bind the hole at a charge of −1 by roughly 0.26 eV, though it doesn't hold for so tight an orbit.", "There is only a bound on the energy at a charge of 0, so the levels on either side aren't settled. With the Fermi level at the valence-band top, Bi on Ba's site and a distant vacancy of Bi together cost 1.7 eV less, so there this vacancy may turn into such a pair. A charge of −1 may be stable too, since there is only a bound on its energy.", "These numbers aren't settled, and are only for information. The charges that came out stable are +2, +1 and −2. With the Fermi level at the valence-band top, the formation energy came out at 2.69 eV or less at a charge of 0. A bound isn't a run's energy, but that of the next charge with a weakly bound carrier added. Counted from the valence-band top, the runs put the level (+1/−2) at 1.33 eV.", "The remaining notes are on the crystal's structure and ground state.", "At its size, the gap in r²SCAN is typically 20 to 40% too narrow, by our tests, and can be under half the real one."], "on_the_method": {"known_error": "This sort of defect wasn't checked systematically, but donors' levels deeper than 0.1 eV were 0.4 eV from measured ones on average, and anion vacancies' 0.6 eV; formation energies were 0.5 eV off for Schottky and Frenkel pairs, nearly all in halides, and a like calculation of neutral oxygen vacancies was 0.8 eV off."}}, "run_times": {"this_property": ["Our DFT code, r²SCAN single point (22 atoms, 3×3×3 k-mesh): 15 s on 4 vCPUs (AMD EPYC).", "Our DFT code, HSE06 single point with band energies (22 atoms, 48 k-points, bands at 3 k-points): 19 min on 16 vCPUs (AMD EPYC).", "Our DFT code, r²SCAN single point with band energies (22 atoms, 4×4×4 k-mesh, bands at 4 k-points): 18 s on 4 vCPUs (AMD EPYC).", "Our DFT code, r²SCAN DFPT Γ-point phonons, permittivity and Born charges with their ground state (22 atoms, 4×4×4 k-mesh, further k-points of its own for the field's response): 2.5 min on 16 vCPUs (AMD EPYC).", "pydefect, finite-size charge corrections, 33 runs: 2 to 5 s each on 4 vCPUs, summing to 93 s.", "Its runs, timed or not, include those on the perfect crystal, and any on an element, but not those behind its hull of competing phases."]}}